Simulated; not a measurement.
{"formula": "Ti2Co2Ni", "space_group": "Cmcm", "property": "orbital make-up of the electronic states", "method": {"name": "r²SCAN, with Löwdin's projections of the states", "program": "our DFT code", "known_error": "In our tests on 61 crystals, our DFT code and VASP agreed within 0.05 eV on a centre and 1 point on a share nine times in ten, but another choice of orbitals often changes a share by 10 to 60% of itself, and typically moves a centre by 0.1 eV, or by 0.3 for an early metal's d and 0.7 for a metal's p."}, "notes": ["Our DFT code projects the states on free atoms' orbitals, made orthogonal by Löwdin's method, and our own script averages over energy, so counts and shares are approximate.", "A shell's centre is the mean energy of the middle 80% of its filled states, over all its element's atoms, and its marks are the means around their 10% and 90% points. Its count includes its share of the bonds, so a formally empty shell has one too.", "Energies are from the Fermi level, and states are counted down to −12 eV, or −17 for Ti 3d. A shell may have gaps between its marks, so its centre is a mean and needn't be a level. Weight in a distant band can pull a mark far out, and the centre too.", "Densities of states are of both spins, and are converged to about 5%, except beside narrow peaks and in dips. Those at the Fermi level are averaged over about 0.1 eV, so beside a steep edge they take in its tail.", "The rest of the states lies in shells that aren't named, such as most elements' outer s, or in no orbital, as between the atoms. Most metals' empty p shells aren't projected on, so their neighbours' counts and shares take in part of that weight.", "The remaining notes are on the crystal's structure and ground state.", "r²SCAN puts the magnetic metals Cr, Fe and Co too low in energy beside many of their compounds, so one that has been made can seem unstable, most of all where that element is among its competing phases.", "r²SCAN can give a metal moments that are too large, or that the real one lacks, and can choose the wrong order."], "structure": {"cell": {"a": 3.011, "b": 20.699, "c": 4.099}, "sites": [["Ti", "4c", 0, 0.0509, 0.25], ["Ti", "4c", 0, 0.8427, 0.25], ["Co", "4c", 0, 0.2502, 0.25], ["Co", "4c", 0, 0.4464, 0.25], ["Ni", "4c", 0, 0.6477, 0.25]], "relaxed_in": "r²SCAN", "starting_structure": "a calculated one from the Alexandria database"}, "values": {"filled_shells": {"Ti 3d": {"electrons_per_atom": 3.0, "centre_eV": -2.39, "lower_mark_eV": -4.3, "upper_mark_eV": -0.5}, "Co 3d": {"electrons_per_atom": 7.8, "centre_eV": -2.61, "lower_mark_eV": -4.2, "upper_mark_eV": -1.1}, "Ni 3d": {"electrons_per_atom": 8.8, "centre_eV": -2.44, "lower_mark_eV": -3.7, "upper_mark_eV": -1.1}}, "states_at_the_fermi_level_per_eV_per_atom": 0.57, "mean_states_per_eV_per_atom_in_ranges_from_the_fermi_level": {"−1.5 to 0 eV": 0.87, "−0.3 to 0 eV": 0.61, "0 to 0.3 eV": 0.64, "0 to 1.5 eV": 1.1}, "shares_at_the_fermi_level_percent": {"Ti 3d": 43, "Co 3d": 26, "Ni 3d": 14, "the rest": 17}, "states_at_the_fermi_level_per_eV_per_atom_of_its_element": {"Ti 3d": 0.61, "Co 3d": 0.36, "Ni 3d": 0.39}}, "ground_state": {"method": "r²SCAN", "program": "our DFT code", "energy_above_hull_meV_per_atom": 94, "magnetic_order": "ferrimagnetic"}, "notes_on_the_results": {"notes": ["Within 1.5 eV of the Fermi level the density of states, per eV and atom and averaged over about 0.1 eV, is highest (1.64) at +1.35 eV. Within 1.5 eV of the Fermi level it is lowest (0.56) at +0.05 eV."]}, "run_times": {"this_property": ["Our DFT code, r²SCAN single point with density of states (10 atoms, 1,296 k-points, 7,744-point k-mesh for the density of states, spin-polarised): 1.7 min on 16 vCPUs (AMD EPYC)."]}}